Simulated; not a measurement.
{"formula": "RbLi2AcBr6", "space_group": "R-3", "property": "refractive index and optical absorption", "method": {"name": "r²SCAN+rVV10 by independent particles, moved to HSE06's gap, without excitons, local fields, phonons or spin–orbit coupling", "program": "dft", "known_error": "In our tests on 54 crystals with direct gaps over 1.2 eV, it missed the refractive index measured below the gap by 3% on average, while Abbe numbers were about a quarter too high, and absorption near the edge was often only half the measured."}, "notes": ["The onsets rest on HSE06's gap, which is too narrow in such halides, and leave out excitons, which lower a real edge and so take back part of that error. In our tests on five, that gap lay from 1.5 eV under the measured edge of absorption to 0.3 above it.", "The remaining notes are on the crystal's structure and ground state.", "The gap of a halide in r²SCAN+rVV10 is typically 25 to 35% too narrow, by our tests.", "With spin–orbit coupling a gap in r²SCAN+rVV10 is usually too narrow, so it needn't be nearer the real one than the gap without."], "caution": "Some of these results are doubtful; see the notes after them.", "values": {"refractive_index_at_long_wavelengths": 1.69, "electronic_permittivity": 2.86, "refractive_index_at_589_nm": 1.72, "refractive_index_at_589_nm_by_polarisation": {"across c": 1.73, "along c": 1.7}, "birefringence_at_long_wavelengths": 0.024, "birefringence_at_589_nm": 0.027, "abbe_number": 34, "onset_of_direct_absorption_at_1_per_μm_eV": 5.81, "onset_above_band_gap_eV": 0.02, "onset_of_direct_absorption_at_10_per_μm_eV": 6.21, "direct_absorption_at_589_nm_per_μm": 0, "efficiency_of_an_ideal_solar_cell_0.5_μm_thick_by_direct_absorption_percent": 0.0}, "structure": {"cell": {"a": 7.162, "c": 24.498}, "sites": [["Rb", "3a", 0, 0, 0], ["Li", "6c", 0, 0, 0.1706], ["Ac", "3b", 0, 0, 0.5], ["Br", "18f", 0.0024, 0.361, 0.4352]], "relaxed_in": "r²SCAN+rVV10", "starting_structure": "a calculated one from the Alexandria database"}, "ground_state": {"method": "r²SCAN+rVV10", "program": "dft", "energy_above_hull_meV_per_atom": 92, "magnetic_order": "none"}, "notes_on_the_results": {"notes": ["Every transition is moved up by 0.57 eV, which makes the least direct gap 5.78 eV, as in HSE06. That is also its band gap.", "The transition across r²SCAN+rVV10's least direct gap, at Γ, is allowed: its Kane energy 2|p|²/m is 4.89 eV, as a mean over polarisations (7.3 across c and 0.00 along c). That is summed over the 2 transitions within about 0.03 eV of the lowest.", "Some polarisation reaches 1 per μm at 5.79 eV, and at 6.06 eV all of them do, a spread of 0.26 eV. By axis, it is first reached at 5.79 eV across c and 6.06 eV along c.", "Up to 13 eV, the mean ε₂, smoothed by 0.1 eV, has peaks of 2.9 at 6.7 eV, 4.6 at 8.0 eV, 4.5 at 9.4 eV and 2.8 at 11.2 eV.", "Spin–orbit coupling, which is left out, narrows the least direct gap by 0.19 eV, and may move the onsets by as much."]}, "run_times": {"this_property": ["HSE06 single point with band energies (10 atoms, 16 k-points, bands at 3 k-points): 25 s on 16 vCPUs (Intel Xeon).", "r²SCAN+rVV10 single point with independent-particle optics, 2 runs (10 atoms, 4×4×4 k-mesh): 51 s (1 k-point for the optics, 45 empty bands) and 11 min (74 empty bands, k·p interpolation between the k-points) on 4 vCPUs (Intel Xeon).", "Together these used 55 vCPU-minutes."]}}